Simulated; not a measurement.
{"property": "how strain changes a hop's barrier", "host": "zinc-blende InP", "formula": "InP", "defect": "an interstitial Zr", "symbol": "Zr_i", "method": "Plane-wave PAW DFT, in a supercell of 256 sites with one k-point away from Γ, Gaussian smearing of 0.01 eV and no symmetry, at 0 K and without vibrations, dispersion or spin–orbit coupling. The starts are the lowest form and the highest saddle of the lowest path for long-range travel that a search with elastic bands had found in r²SCAN, without strain and with an older build. r²SCAN relaxed the atoms to 0.005 eV/Å without strain, and to 0.01 at each strain of the series. The saddle, to twice those forces, came from a minimum-mode search that tested its curvature and order once but not its ends, and was mostly followed by relaxations across that mode and our own Newton steps along it. HSE06 and PBEsol each moved the atoms again, without strain. Each method has its own lattice and elastic constants, and its cutoff's middle is 450 eV in r²SCAN, 390 eV in HSE06 and 390 eV in PBEsol. Each relaxed cell was searched for lower electronic states. A strained one starts from the unstrained structure and magnetic order, so another form may come lower under strain. Dipoles come from the stress less the perfect supercell's, averaged over the defect's own symmetry. Charged formation energies have Kumagai and Oba's correction, with r²SCAN's static permittivity and its slope in the strain. Their dipoles take the band edge's own slope, in place of the program's estimated offset. A barrier is a plain difference of energies.", "known_error": "This kind missed its check against measurements. The main methods missed five measured migration volumes, all small, by 93% of their mean size on average. Only one was in a host with a gap, germanium, where r²SCAN has the right sign but over twice the size. No saddle's anisotropy was checked. A migration volume can depend on the supercell's size, mostly in oxides and Ge. In r²SCAN a larger supercell changed 13 of 77 migration volumes by over 10% and 0.5 Å³, with a median of 19% among those. Ten of them were among the 32 in oxides, and two among the five in Ge.", "definitions": "Strain and stress are positive in tension. The conventional cell's a lies along x and its b in the plane of x and y, and tensors are listed as xx, yy, zz, yz, xz and xy. The elastic dipole is minus the formation energy's slope in the strain, with the atoms' chemical potentials fixed. The relaxation volume is that energy's slope in the pressure, where 1 Å³ is 6.24 meV/GPa. It's the crystal's change of volume at a fixed number of sites. An atom's listed neighbours are only its nearest, and may leave out bonds that are over about a tenth longer. A charged defect's values depend on where its electrons go, and have the Fermi level tied to the valence band's top unless they name the conduction band. Where a strain splits either edge, dipoles and slopes take its mean. The barrier is the saddle's energy over the lowest form's, which needn't lie beside it, and leaves out the defect's formation. The migration dipole is the saddle's less the mean over the lowest form's orientations, and a positive migration volume means that pressure raises the barrier. Under biaxial strain the crystal is a film on the named plane with a free face, and under uniaxial stress a bar along the named direction with free sides, both by linear elasticity. Slopes are for the printed orientation under each equivalent plane or direction. The series takes at each sign the one that lowers the energy most, as if the defect could turn, and does so for the form and the saddle separately, so it gives the easiest copy of this hop, which needn't be enough for long-range travel. The barrier's slopes hold only while a strain splits the lowest form's orientations by less than kT.", "notes": ["This charge needn't be the stable one at a given Fermi level."], "host_crystal": {"space_group": "F-43m", "a_b_c_Å": {"r²SCAN": [5.907, 5.907, 5.907], "HSE06": [5.902, 5.902, 5.902], "PBEsol": [5.878, 5.878, 5.878]}, "volume_per_atom_Å3": {"r²SCAN": 25.76, "HSE06": 25.7, "PBEsol": 25.39}, "bulk_modulus_GPa": {"r²SCAN": 68, "HSE06": 69, "PBEsol": 67}, "elastic_constants_in_r²SCAN_GPa": {"C11": 98, "C12": 53, "C44": 46}, "band_gap_eV": {"r²SCAN": 1.03, "HSE06": 1.36, "PBEsol": 0.57}, "gap_under_pressure_meV_per_GPa": {"r²SCAN": 85.5, "HSE06": 88.5, "PBEsol": 80.2}}, "lowest_form": {"charge": 4, "net_spin_μB": 0, "structure_in_r²SCAN": {"point_group_within_0.04_Å": "-43m", "in_words": "One Zr lies between the sites, with 4 P at 2.51 Å and 6 In at 3.22 Å.", "nearest_atoms_Å": ["Zr 0.00 0.00 0.00", "P 1.45 1.45 1.45", "P 1.45 -1.45 -1.45", "P -1.45 1.45 -1.45", "P -1.45 -1.45 1.45", "In 0.00 0.00 3.22", "In 0.00 0.00 -3.22", "In 0.00 -3.22 0.00", "In 3.22 0.00 0.00", "In -3.22 0.00 0.00", "In 0.00 3.22 0.00"]}, "Bader_charges_and_volumes_in_r²SCAN": "Zr +1.70 e and 15.0 Å³; the perfect host's In +0.98 e and 21.6 Å³; the perfect host's P -0.98 e and 30.0 Å³", "elastic_dipole_eV": {"r²SCAN": [16.5, 16.5, 16.5, 0.0, 0.0, 0.0], "HSE06": [16.6, 16.6, 16.6, 0.0, 0.0, 0.0], "PBEsol": [15.5, 15.5, 15.5, 0.0, 0.0, 0.0]}, "relaxation_volume_Å3": {"r²SCAN": 38.7, "HSE06": 38.3, "PBEsol": 37.3}, "relaxation_volume_with_the_Fermi_level_at_the_conduction_band_Å3": {"r²SCAN": 93.5, "HSE06": 95.1, "PBEsol": 88.7}}, "saddle": {"charge": 4, "net_spin_μB": 0, "structure_in_r²SCAN": {"point_group_within_0.04_Å": "3m", "in_words": "One Zr lies between the sites, with 3 P at 2.47 Å and 3 In at 2.96 Å. The host's other largest moves are In by 0.51 Å, In by 0.51 Å and In by 0.51 Å.", "nearest_atoms_Å": ["Zr 0.00 0.00 0.00", "P 2.21 0.79 0.79", "P -0.79 0.79 -2.21", "P -0.79 -2.21 0.79", "In 0.85 -0.85 2.71", "In -2.71 -0.85 -0.85", "In 0.85 2.71 -0.85"]}, "Bader_charges_and_volumes_in_r²SCAN": "Zr +1.72 e and 15.9 Å³", "elastic_dipole_eV": {"r²SCAN": [17.4, 17.4, 17.4, -2.8, 2.8, 2.8], "HSE06": [17.4, 17.4, 17.4, -2.7, 2.7, 2.7], "PBEsol": [16.3, 16.3, 16.3, -2.9, 2.9, 2.9]}, "relaxation_volume_Å3": {"r²SCAN": 40.7, "HSE06": 40.4, "PBEsol": 39.2}, "relaxation_volume_with_the_Fermi_level_at_the_conduction_band_Å3": {"r²SCAN": 95.5, "HSE06": 97.1, "PBEsol": 90.7}}, "hop": {"largest_moves_between_its_ends": "Zr by (-1.5, 1.5, 1.4) Å", "barrier_eV": {"r²SCAN": 2.39, "HSE06": 2.51, "PBEsol": 2.31}, "migration_dipole_eV": {"r²SCAN": [0.9, 0.9, 0.9, -2.8, 2.8, 2.8], "HSE06": [0.9, 0.9, 0.9, -2.7, 2.7, 2.7], "PBEsol": [0.8, 0.8, 0.8, -2.9, 2.9, 2.9]}, "migration_volume_Å3": {"r²SCAN": 2.0, "HSE06": 2.0, "PBEsol": 2.0}, "slopes_of_the_barrier": {"meV_per_%_of_biaxial_strain": {"(0 0 1), (0 1 0), (1 0 0)": {"r²SCAN": -8, "HSE06": -8, "PBEsol": -7}}, "meV_per_%_of_strain_under_uniaxial_stress": {"[1 1 0], [0 1 -1], [1 0 1]": {"r²SCAN": -32, "HSE06": -32, "PBEsol": -33}, "[1 -1 0], [1 0 -1], [0 1 1]": {"r²SCAN": 24, "HSE06": 24, "PBEsol": 25}}}, "classical_rates_with_an_assumed_prefactor_of_1e13_per_s": {"at_400_°C": {"log10_of_hops_per_s": {"r²SCAN": -4.9, "HSE06": -5.8, "PBEsol": -4.3}, "factor_at_1_GPa_of_pressure": {"r²SCAN": 0.81, "HSE06": 0.81, "PBEsol": 0.81}, "range_of_the_methods_in_decades": 1.5}}}, "agreement_of_the_methods": "Each of the defect's volumes and slopes has 3 methods. Of the 8 that aren't close to zero, they agree on every sign, and their range is a median 5% of the largest size.", "series_in_r²SCAN": {"hydrostatic_pressure": {"volume_change_%": [-1.5, 0.0, 1.5], "pressure_GPa": [1.06, 0.0, -0.99], "lowest_form": {"mean_distance_from_Zr_to_its_4_nearest_P_Å": [2.501, 2.508, 2.514]}, "saddle": {"mean_distance_from_Zr_to_its_3_nearest_P_Å": [2.469, 2.474, 2.479]}, "barrier_eV": [2.407, 2.394, 2.381]}, "biaxial_strain_on_(0 0 1)_unless_another_is_named": {"strain_%": [-2.0, -1.0, 0.0, 1.0, 2.0], "stress_GPa": [-1.98, -0.96, 0.0, 0.9, 1.75], "volume_change_per_unit_strain": 0.91, "lowest_form": {"mean_distance_from_Zr_to_its_4_nearest_P_Å": [2.5, 2.504, 2.508, 2.511, 2.515]}, "saddle": {"mean_distance_from_Zr_to_its_3_nearest_P_Å": [2.468, 2.471, 2.474, 2.477, 2.48]}, "barrier_eV": [2.38, 2.395, 2.394, 2.379, 2.349]}, "uniaxial_stress_along_[1 1 0]_unless_another_is_named": {"strain_%": [-1.0, 0.0, 1.0], "stress_GPa": [-0.94, 0.0, 0.91], "volume_change_per_unit_strain": 0.45, "lowest_form": {"mean_distance_from_Zr_to_its_4_nearest_P_Å": [2.506, 2.508, 2.51]}, "saddle": {"direction": ["[1 -1 0]", null, "[1 1 0]"], "mean_distance_from_Zr_to_its_3_nearest_P_Å": [2.474, 2.474, 2.477]}, "barrier_eV": [2.366, 2.394, 2.362]}}, "run_times": ["r²SCAN relaxation and search for lower states of the perfect supercell, in the DFT code (256 atoms): 167 s on 32 vCPUs (AMD EPYC).", "r²SCAN relaxation and search for lower states, in the DFT code (257 atoms): 512 s on 32 vCPUs (Intel Xeon).", "r²SCAN relaxations and searches for lower states under strain of the perfect supercell, in the DFT code, 4 runs (256 atoms): 262 to 510 s each on 32 vCPUs (AMD EPYC).", "r²SCAN relaxations and searches for lower states under strain, in the DFT code (257 atoms): 3,226 s on 32 vCPUs (AMD EPYC 9755).", "r²SCAN saddle search and search for lower states, in the DFT code (257 atoms): 1,523 s on 32 vCPUs (AMD EPYC 9755).", "r²SCAN saddle searches and searches for lower states under strain, in the DFT code (257 atoms): 3,603 s on 32 vCPUs (AMD EPYC 9755).", "HSE06 relaxation and search for lower states of the perfect supercell, in the DFT code (256 atoms): 72 s on one H200.", "HSE06 relaxation and search for lower states, in the DFT code (257 atoms): 75 s on one H100.", "HSE06 saddle search and search for lower states, in the DFT code (257 atoms): 86 s on one H100.", "PBEsol relaxation and search for lower states of the perfect supercell, in the DFT code (256 atoms): 129 s on 32 vCPUs (AMD EPYC).", "PBEsol relaxation and search for lower states, in the DFT code (257 atoms): 243 s on 32 vCPUs (AMD EPYC 9755).", "PBEsol saddle search and search for lower states, in the DFT code (257 atoms): 201 s on 32 vCPUs (AMD EPYC 9755)."]}